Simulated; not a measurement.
{"formula": "Zn2SiO4", "space_group": "I-42d", "property": "band gap", "method": {"name": "HSE06, without phonons or spin–orbit coupling, but for the values that name the coupling", "program": "dft"}, "notes": ["HSE06's band edges were sought on its k-mesh, at points where the ground state's bands lie at or near their edges, and where its own levels pointed to a narrower gap. So a place that symmetry doesn't fix is usually taken from those bands, and is only rough.", "Coordinates of k are in the reciprocal axes of the conventional cell.", "The remaining notes are on the crystal's structure and ground state.", "The measured crystal that matches it was made under high pressure, and may be only metastable at normal pressure.", "A real form can lie above another if it is made at high pressure or temperature. DFT can also misrank two forms, as r²SCAN puts rutile above anatase, and hcp Co above bcc."], "caution": "The crystal's structure or ground state is in some doubt; see the notes after the results.", "values": {"band_gap_eV": 4.74, "gap_type": "indirect", "valence_top_at": "near k = (0.43, 0, 0.31)", "conduction_bottom_at": "Γ", "least_direct_gap_eV": 4.81, "least_direct_gap_at": "Γ", "band_gap_with_spin_orbit_eV": 4.74}, "measured": ["Measured on Zn2SiO4 (willemite, R-3): band gap 5.4 eV."], "structure": {"cell": {"a": 7.013, "c": 6.442}, "sites": [["Zn", "8d", 0.3438, 0.25, 0.125], ["Si", "4a", 0, 0, 0], ["O", "16e", 0.0151, 0.693, 0.3921]], "relaxed_in": "r²SCAN", "starting_structure": "a measured one from the Crystallography Open Database"}, "ground_state": {"method": "r²SCAN", "program": "dft", "energy_above_hull_meV_per_atom": 15, "band_gap_eV": 3.4, "magnetic_order": "none"}, "notes_on_the_results": {"notes": ["Spin–orbit coupling doesn't change the gap in r²SCAN on this structure, and so is taken not to change HSE06's.", "The remaining notes are on the crystal's structure and ground state.", "The crystal lies 15 meV per atom above another structure of this formula, a measured one (COD 9007627) in space group R-3."], "on_the_method": {"known_error": "In our tests on crystals other than halides to which it gave 4 to 6 eV, HSE06 missed 14 measured band gaps by 0.4 eV on average, nearly always too narrow, and 28 edges of absorption by as much, either way."}}, "run_times": {"this_property": ["HSE06 single point with band energies (14 atoms, 32 k-points, bands at 1 k-point): 13 s on 16 vCPUs (AMD EPYC).", "r²SCAN+SOC single point with band energies (14 atoms, 4×4×4 k-mesh, with a search for the band edges): 85 s on 16 vCPUs (AMD EPYC).", "Together these used 26 vCPU-minutes.", "Of these, the runs added for a study of the band edges with spin–orbit coupling used 23 vCPU-minutes."]}}